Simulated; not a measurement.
{"formula": "Mg2Pd8In", "space_group": "C2/m", "property": "relaxed structure and formation energy", "method": {"name": "r²SCAN", "program": "dft", "known_error": "On alloys and other crystals with few anions or none in our tests, it missed measured formation enthalpies by 0.05 eV per atom and volumes by 1.5% on average. Its competing phases and elements may have used any of our builds. Put on one zero, their energies agreed within 0.13 meV per atom in nine of ten, but about one magnetic run in fifty ended in another state."}, "notes": ["A learned potential took the relaxation's first steps, and DFT finished it. No distortion of lower symmetry was looked for, except any that an order of spins or orbitals brings, so the crystal may be unstable against one.", "The hull is built from a list of measured and predicted phases of these elements, in the same method. Most of those were relaxed by a learned potential and then loosely by DFT, which in a few left the potential's cell as it was.", "In our tests the cohesive energies of 22 transition metals missed by 0.4 eV per atom on average, and a compound carries its elements' errors in proportion.", "The states at the Fermi level are averaged over about 0.1 eV.", "A label such as Pd1 counts that element's sites, in the structure's order.", "The formation energy is relative to hcp Mg, fcc Pd (ferromagnetic in r²SCAN, unlike the real metal; the moments lower that metal by about 10 meV per Pd atom) and tetragonal In.", "Our list of phases has no other structure of this formula, so none was compared."], "structure": {"cell": {"a": 14.132, "b": 4.053, "c": 6.202, "beta": 105.5}, "sites": [["Mg", "4i", 0.2775, 0, 0.3472], ["Pd", "4i", 0.0956, 0, 0.4599], ["Pd", "4i", 0.1799, 0, 0.9133], ["Pd", "4i", 0.3567, 0, 0.8072], ["Pd", "4i", 0.4579, 0, 0.2751], ["In", "2a", 0, 0, 0]], "relaxed_in": "r²SCAN", "before_relaxation": {"source": "a calculated one from the Alexandria database", "space_group": "C2/m", "cell": {"a": 14.244, "b": 4.094, "c": 6.274, "beta": 105.83}, "sites": [["Mg", "4i", 0.2776, 0, 0.3475], ["Pd", "4i", 0.0959, 0, 0.4604], ["Pd", "4i", 0.18, 0, 0.913], ["Pd", "4i", 0.3564, 0, 0.8063], ["Pd", "4i", 0.4579, 0, 0.2749], ["In", "2a", 0, 0, 0]]}}, "values": {"formation_energy_eV_per_atom": -0.496, "energy_above_hull_meV_per_atom": 18, "cohesive_energy_eV_per_atom": 4.01, "band_gap_eV": 0.0, "states_at_fermi_level_per_eV_per_atom": 0.32, "unenhanced_sommerfeld_coefficient_mJ_per_K2_per_mol_of_atoms": 0.75, "density_g_per_cm3": 9.85, "volume_Å3_per_atom": 15.56, "magnetic_order": "none", "dimensions_of_bonding": 3, "is_polar": false, "nearest_neighbours_Å": {"Mg–Pd": 2.68, "Pd–Pd": 2.72, "Pd–In": 2.74}, "neighbours": {"Mg": "10 Pd at 2.68 to 2.84 Å and 2 Mg at 3.02 Å [cuboctahedron]", "Pd1": "8 Pd at 2.74 to 2.88 Å, 3 Mg (2 at 2.76 and 1 at 2.84 Å) and 1 In at 2.81 Å [cuboctahedron]", "Pd2": "3 Mg (1 at 2.68 and 2 at 2.76 Å), 1 In at 2.74 Å and 8 Pd at 2.74 to 2.84 Å [cuboctahedron]", "Pd3": "7 Pd at 2.75 to 2.87 Å, 3 Mg at 2.77 Å and 2 In at 2.89 Å [cuboctahedron]", "Pd4": "1 Mg at 2.70 Å, 9 Pd at 2.72 to 2.87 Å and 2 In at 2.81 Å [cuboctahedron]", "In": "12 Pd (2 at 2.74, 6 at 2.81 and 4 at 2.89 Å) [cuboctahedron]"}, "shortest_distances_of_other_pairs_Å": {"Mg–In": 3.94}, "lowest_mixture_of_other_formulas": [{"formula": "Pd3In", "space_group": "I4/mmm", "share_of_atoms": 0.364, "formation_energy_eV_per_atom": -0.503, "structure_is_from": "the Materials Project"}, {"formula": "MgPd3", "space_group": "I4/mmm", "share_of_atoms": 0.364, "formation_energy_eV_per_atom": -0.471, "structure_is_from": "the Materials Project"}, {"formula": "MgPd2", "space_group": "Pnma", "share_of_atoms": 0.273, "formation_energy_eV_per_atom": -0.587, "structure_is_from": "the Materials Project"}], "energy_above_that_mixture_meV_per_atom": 18}, "notes_on_the_results": {"notes": ["The relaxed crystal is itself among the listed phases, one from Alexandria.", "No lower state came from starting with parallel spins."]}, "run_times": {"relaxation_and_ground_state": ["The learned potential PET-MAD, first guess at the structure, which DFT may not use (11 atoms): 14 s on 4 vCPUs (AMD EPYC).", "r²SCAN single point, 2 runs (11 atoms): 17 s (72 k-points, spin-polarised) and 25 s (200 k-points, light settings) on 4 vCPUs (AMD EPYC).", "r²SCAN single point, 3 runs (11 atoms): from 9 s (200 k-points, spin-polarised, light settings) to 16 s (576 k-points) on 16 vCPUs, summing to 35 s.", "r²SCAN relaxation (11 atoms, 243 k-points, 4 steps): 12 s on 16 vCPUs (AMD EPYC).", "r²SCAN single point with band energies (11 atoms, 280 k-points, bands at 348 k-points): 17 s on 16 vCPUs (AMD EPYC).", "Together these used 21 vCPU-minutes."]}}